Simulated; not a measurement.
{"formula": "Ca3Zn3Te2O12", "space_group": "Ia-3d", "property": "spin–orbit splittings at the band edges", "method": {"name": "r²SCAN with spin–orbit coupling", "program": "dft", "known_error": "In our tests on 11 semiconductors with no atom heavier than tellurium, r²SCAN's split-off energies were typically 5% under the measured ones (in Carrier and Wei, arXiv:cond-mat/0403409), while its gaps are usually too narrow, and its spin splittings have had only one test against measurement (Sakano et al., arXiv:1205.3005)."}, "notes": ["The bands, and so the gap, were made self-consistent with spin–orbit coupling, with no atom moved.", "The crystal has an inversion, which with time reversal keeps every level twofold, so no band's spins are split.", "The remaining notes are on the crystal's structure and ground state.", "The gap in r²SCAN is typically 20 to 30% too narrow, by our tests."], "structure": {"cell": {"a": 12.575}, "sites": [["Ca", "24c", 0.125, 0, 0.25], ["Zn", "24d", 0.375, 0, 0.25], ["Te", "16a", 0, 0, 0], ["O", "96h", 0.0268, 0.0499, 0.6429]], "relaxed_in": "r²SCAN", "starting_structure": "a measured one from the Crystallography Open Database"}, "values": {"r²SCAN_gap_without_the_coupling_eV": 3.03, "r²SCAN_gap_with_the_coupling_eV": 3.03, "valence_top_at": "Γ", "conduction_bottom_at": "Γ", "valence_spin_splitting_meV": 0, "valence_spin_splitting_coefficient_α_eV_Å": 0, "conduction_spin_splitting_meV": 0, "conduction_spin_splitting_coefficient_α_eV_Å": 0}, "ground_state": {"method": "r²SCAN", "program": "dft", "energy_above_hull_meV_per_atom": 0, "magnetic_order": "none"}, "notes_on_the_results": {"notes": ["Without the coupling, the valence edge at Γ is a threefold level. With it, the second pair of levels there lies 4.3 meV lower than the first, and the third 4.3 meV lower. The closest fit to one threefold level has a split-off energy of 4.3 meV. That doesn't count as a value, since without the coupling another level lies only 143 meV beyond it, and may be among those pairs.", "Without the coupling, the conduction edge isn't a threefold level that lies clear of the other bands, so it gets no split-off energy."]}, "run_times": {"this_property": ["r²SCAN+SOC single point with band energies (80 atoms, 3×3×3 k-mesh, with a search for the band edges over many further k-points): 76 s on 16 vCPUs (AMD EPYC)."]}}